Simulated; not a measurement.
{"formula": "ThZnAsN", "space_group": "R-3m", "property": "Bader charges", "method": {"name": "r²SCAN, with Bader's analysis of the density", "program": "our DFT code", "known_error": "In our tests on over 100 crystals, our DFT code's and VASP's mean charges of an element differed by 0.01 e in the median, and by about 0.3 e at most, in perchlorates, where our DFT code's match a calculation with all the electrons."}, "notes": ["A Bader charge is not an oxidation state: in a salt it's usually smaller, and in an alloy it also counts how the atoms share the space.", "Our own script averages the atoms' charges, and gives any maximum of the density on a bond between two like atoms of a non-metal or metalloid to those atoms.", "The values leave out spin–orbit coupling."], "values": {"mean_charges_e": {"Th": 2.35, "Zn": 0.58, "As": -1.18, "N": -1.75}, "mean_basin_volumes_Å3": {"Th": 20.3, "Zn": 14.4, "As": 26.5, "N": 15.5}}, "structure": {"cell": {"a": 4.067, "c": 32.103}, "sites": [["Th", "6c", 0, 0, 0.1215], ["Zn", "6c", 0, 0, 0.3045], ["As", "6c", 0, 0, 0.3862], ["N", "6c", 0, 0, 0.1946]], "relaxed_in": "r²SCAN", "starting_structure": "a calculated one, made by putting other elements into a structure from the Materials Project or the Crystallography Open Database and relaxing it with the learned potential PET-OMat"}, "ground_state": {"method": "r²SCAN", "program": "our DFT code", "energy_above_hull_meV_per_atom": 0, "magnetic_order": "none"}, "notes_on_the_results": {"notes": ["The remaining notes are on the crystal's structure and ground state.", "At its size, the gap in r²SCAN is typically 20 to 40% too narrow, by our tests, and can be under half the real one."]}, "run_times": {"this_property": ["Our DFT code, r²SCAN single point with Bader charges (8 atoms, 338 k-points): 21 s on 4 vCPUs (Intel Xeon)."]}}